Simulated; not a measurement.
{"formula": "CdS", "space_group": "F-43m", "property": "relaxed structure and ground state", "method": {"name": "r²SCAN0", "program": "dft", "in_general": "The crystal is relaxed with density functional theory in a plane-wave PAW code, using r²SCAN0, a hybrid of r²SCAN with a quarter of exact exchange, with spin. DFT starts from a learned potential's guess (PET-MAD or PET-OMat) where that lies near the starting structure, and from the starting structure too where the guess goes far. A few collinear magnetic orders are tried wherever a moment survives, and the relaxation keeps the starting symmetry unless such an order lowers it. All this is at 0 K, for perfectly ordered crystals, without zero-point energy, spin–orbit coupling, a Hubbard U or long-range dispersion forces. Here r²SCAN relaxes each crystal first and searches its magnetic orders. r²SCAN0 then relaxes it again on a coarser k-mesh, and its energy is corrected to the usual mesh by the change that r²SCAN shows between the two. In HSE06, where we tested it, that leaves an error of about 2 meV per atom in an insulator, and up to 20 in a metal. Where both functionals give a crystal no moments and a gap of over 0.15 eV, and r²SCAN shows that the coarser mesh displaces its structure, that is corrected in the same way."}, "structure": {"cell": {"a": 5.859}, "sites": [["Cd", "4a", 0, 0, 0], ["S", "4c", 0.25, 0.25, 0.25]], "relaxed_in": "r²SCAN0", "starting_structure": "a measured one from the Crystallography Open Database", "before_relaxation": {"space_group": "F-43m", "cell": {"a": 5.81}, "sites": [["Cd", "4a", 0, 0, 0], ["S", "4c", 0.25, 0.25, 0.25]]}}, "values": {"volume_Å3_per_atom": 25.14, "density_g_per_cm3": 4.77, "formation_energy_eV_per_atom": -0.887, "band_gap_eV": 3.04, "least_direct_gap_eV": 3.04, "magnetic_order": "none"}, "measured": ["Measured at an unlisted temperature: a = 5.810 Å (Angewandte Chemie (German Edition) 46, 538, 1933; COD 1011251). Cells that old were often given in kX units, and so may be 0.2% too short. The relaxed volume is 2.5% larger."], "notes_on_the_results": {"notes": ["Relaxed CdS: space group F-43m, 2 atoms in the primitive cell, 25.14 Å³ per atom, 4.77 g/cm³", "Neighbours: Cd has 4 S at 2.54 Å [CdS₄ tetrahedron]. S has 4 Cd at 2.54 Å.", "Formation energy: −0.887 eV per atom, from hcp Cd (space group P6_3/mmc) and orthorhombic S₈ (space group Fddd).", "Magnetism: no moments.", "r²SCAN had relaxed the crystal to 25.39 Å³ per atom.", "Band gap (r²SCAN0): 3.04 eV, direct, at Γ. On this structure r²SCAN's gap is 1.56 eV, and direct."]}, "run_times": {"this_calculation": ["r²SCAN single point, 4 runs (2 atoms): from 1 s (5×5×5 k-mesh) to 4 s (9×9×9 k-mesh) on 4 vCPUs, summing to 10 s.", "r²SCAN relaxation (2 atoms, 6×6×6 k-mesh, 3 steps): 2 s on 4 vCPUs (AMD EPYC).", "r²SCAN0 relaxation (2 atoms, 5×5×5 k-mesh, 3 steps): 7 s on 16 vCPUs (AMD EPYC).", "r²SCAN single point with band energies, 2 runs (2 atoms, 6×6×6 k-mesh): 2 s (bands at 45 k-points) and 2 s (bands at 2 k-points) on 4 vCPUs (Intel Xeon).", "r²SCAN0 single point (2 atoms, 6×6×6 k-mesh): 3 s on 16 vCPUs (AMD EPYC).", "Together these used 3.7 vCPU-minutes."]}}